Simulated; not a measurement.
{"formula": "TaSi2", "space_group": "P6_422", "property": "relaxed structure and ground state", "method": {"name": "PBE0", "program": "dft", "in_general": "The crystal is relaxed with density functional theory in a plane-wave PAW code, using PBE0, a hybrid functional with a quarter of exact exchange, with spin. DFT starts from a learned potential's guess (PET-MAD or PET-OMat) where that lies near the starting structure, and from the starting structure too where the guess goes far. A few collinear magnetic orders are tried wherever a moment survives, and the relaxation keeps the starting symmetry unless such an order lowers it. All this is at 0 K, for perfectly ordered crystals, without zero-point energy, spin–orbit coupling, a Hubbard U or long-range dispersion forces. Here r²SCAN relaxes each crystal first and searches its magnetic orders. PBE0 then relaxes it again on a coarser k-mesh, and its energy is corrected to the usual mesh by the change that r²SCAN shows between the two. In HSE06, where we tested it, that leaves an error of about 2 meV per atom in an insulator, and up to 20 in a metal. Where both functionals give a crystal no moments and a gap of over 0.15 eV, and r²SCAN shows that the coarser mesh displaces its structure, that is corrected in the same way."}, "notes": ["PBE0 began from r²SCAN's result, and ran on a coarser k-mesh. Its energy is corrected to the usual mesh by the change that r²SCAN shows between the two, which in a metal leaves it uncertain by 5 to 20 meV per atom."], "values": {"volume_Å3_per_atom": 14.35, "density_g_per_cm3": 9.15, "formation_energy_eV_per_atom": -0.55, "band_gap_eV": 0.0, "magnetic_order": "none"}, "structure": {"cell": {"a": 4.769, "c": 6.559}, "sites": [["Ta", "3c", 0.5, 0, 0], ["Si", "6i", 0.1584, 0.3168, 0]], "relaxed_in": "PBE0", "starting_structure": "a measured one from the Crystallography Open Database", "before_relaxation": {"space_group": "P6_422", "cell": {"a": 4.784, "c": 6.57}, "sites": [["Ta", "3c", 0.5, 0, 0], ["Si", "6i", 0.159, 0.318, 0]]}}, "measured": ["Measured at an unlisted temperature: a = 4.784 Å and c = 6.570 Å (Materials Research Society Symposia Proceedings 646 N4.3.1, 2001; COD 1532207). The relaxed volume is 0.8% smaller. In the measured cell, the relaxed fractional coordinates put every atom within 0.01 Å of its measured place."], "notes_on_the_results": {"notes": ["Relaxed TaSi₂: space group P6_422, 9 atoms in the primitive cell, 14.35 Å³ per atom, 9.15 g/cm³", "Neighbours: Ta has 10 Si (4 at 2.60, 4 at 2.72 and 2 at 2.82 Å) and 4 Ta at 3.23 Å. Si has 5 Si (2 at 2.55, 1 at 2.62 and 2 at 2.82 Å) and 5 Ta (2 at 2.60, 2 at 2.72 and 1 at 2.82 Å).", "Formation energy: −0.550 eV per atom, from bcc Ta (space group Im-3m) and Si (space group Fd-3m).", "Magnetism: no moments. No lower state with moments came from a search in r²SCAN, or from a start with high spins in PBE0.", "r²SCAN had relaxed the crystal to 14.41 Å³ per atom.", "Band gap (PBE0): none, so it is a metal."]}, "run_times": {"this_calculation": ["r²SCAN single point, 7 runs (9 atoms): from 4 s (108 k-points) to 29 s (384 k-points, spin-polarised, light settings) on 4 vCPUs, summing to 89 s.", "r²SCAN relaxation (9 atoms, 384 k-points, 5 steps): 16 s on 4 vCPUs (Intel Xeon Platinum 8488C).", "PBE0 single point, 3 runs (9 atoms, 108 k-points): from 17 s to 61 s (spin-polarised) on 16 vCPUs (AMD EPYC), summing to 2.1 min.", "PBE0 relaxation (9 atoms, 108 k-points, 4 steps): 2.0 min on 16 vCPUs (Intel Xeon).", "Together these used 73 vCPU-minutes."]}}